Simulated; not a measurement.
{"formula": "W2B", "space_group": "I4/mcm", "property": "thermal expansion", "method": {"name": "harmonic phonons by finite displacements in r²SCAN", "program": "Our DFT code for the forces and phonopy 4.13 for the interpolation, with our own scripts for the force constants and sums", "known_error": "In our tests of r²SCAN, 11 of 136 crystals with a measured structure had an imaginary mode, and in 7 crystals whose lowest mode was at 20i to 73i cm⁻¹, VASP's lay within 9 cm⁻¹ of it."}, "notes": ["The electrons are smeared by 0.15 eV, which weakens any anomaly that comes from the Fermi surface.", "In a metal an imaginary mode can depend on the functional: in our test on a compound without moments, one of about 70i cm⁻¹ in r²SCAN was a real 75 in PBEsol.", "The k-points can move a metal's low modes far: in our tests a denser mesh raised one by half in one metal, and made a large imaginary one real in another.", "The values leave out spin–orbit coupling."], "caution": "Some of these results are doubtful; see the notes after them.", "values": {"mean_linear_expansion_at_300_K_1e-6_per_K": null}, "structure": {"cell": {"a": 5.561, "c": 4.758}, "sites": [["W", "8h", 0.1699, 0.6699, 0], ["B", "4a", 0, 0, 0.25]], "relaxed_in": "r²SCAN", "starting_structure": "a measured one from the Crystallography Open Database"}, "ground_state": {"method": "r²SCAN", "program": "our DFT code", "energy_above_hull_meV_per_atom": 0, "magnetic_order": "none"}, "notes_on_the_results": {"notes": ["No expansion was calculated, since the quasi-harmonic approximation needs every phonon to be real.", "The imaginary modes weren't calculated again with more k-points, although too few can make one where the bands are steep.", "There are imaginary modes at 1 of the 4 wavevectors that were calculated. The lowest calculated mode is 74i cm⁻¹ at Γ. It has 73% of its kinetic energy on W and 27% on B. B moves furthest. So the crystal, as calculated, would distort at 0 K, unless zero-point motion prevents it. Heat can make such a structure stable, which harmonic phonons can't show."]}, "run_times": {"this_property": ["Our DFT code, r²SCAN single point, 15 runs: from 16 s (6 atoms, 1,400 k-points) to 65 s (12 atoms, 700 k-points) on 16 vCPUs (Intel Xeon), summing to 11 min.", "phonopy, phonon spectrum and thermal properties from given force constants (6 atoms): 2 s on 4 vCPUs (Intel Xeon).", "phonopy, phonon density of states from given force constants (6 atoms): 2 s on 4 vCPUs (Intel Xeon).", "Together these used 2.8 vCPU-hours."]}}